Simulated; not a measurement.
{"formula": "FePtAu2", "space_group": "P4mm", "property": "magnetic moments under pressure", "method": {"name": "r²SCAN, from cells of slightly less and more volume with the shape and atoms relaxed, at 0 K", "program": "dft", "known_error": "In our tests of r²SCAN on three strongly magnetic metals, the net moment's fall with pressure was within 12% of the measured one in two of them, but three times too small in YFe₂, and in 29 crystals whose d ln m/d ln V was 1 or more, another meta-GGA found no magnetic order in half, and typically differed by a factor of two in the rest."}, "notes": ["The values leave out spin–orbit coupling.", "The remaining notes are on the crystal's structure and ground state.", "r²SCAN puts the magnetic metals Cr, Fe and Co too low in energy beside many of their compounds, so one that has been made can seem unstable, most of all where that element is among its competing phases.", "r²SCAN can give a metal moments that are too large, or that the real one lacks, and can choose the wrong order."], "structure": {"cell": {"a": 2.817, "c": 7.94}, "sites": [["Fe", "1a", 0, 0, 0], ["Pt", "1b", 0.5, 0.5, 0.2145], ["Au", "1a", 0, 0, 0.4826], ["Au", "1b", 0.5, 0.5, 0.7606]], "relaxed_in": "r²SCAN", "starting_structure": "a calculated one from the Alexandria database"}, "values": {"log_moment_slope_with_log_volume": 0.34, "hydrostatic_bulk_modulus_GPa": 171}, "ground_state": {"method": "r²SCAN", "program": "dft", "energy_above_hull_meV_per_atom": 87, "magnetic_order": "ferromagnetic"}, "notes_on_the_results": {"notes": ["With 2% less and more volume (steps of 0.02 in ln V), and the shape and atoms relaxed, in the same magnetic order, the pressure changes by +3.64 and −3.22 GPa, which is a bulk modulus of 171 GPa. Each 1% of volume changes a by 0.26% and c by 0.48%.", "The integral of the spin density's size, which is 0.99 μB per atom, changes by −0.66% when squeezed and by +0.69% when stretched, so d ln m/d ln V is 0.34. The net moment changes by −0.025 and +0.030 μB per formula unit."]}, "run_times": {"this_property": ["r²SCAN relaxation in a fixed cell, 7 runs (4 atoms, 3,380 k-points, spin-polarised): from 29 s (1 step) to 49 s (3 steps) on 16 vCPUs (Intel Xeon), summing to 4.9 min."]}}